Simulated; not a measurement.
{"formula": "BaPdAgSb2", "space_group": "I-4m2", "property": "orbital make-up of the electronic states", "method": {"name": "r²SCAN+rVV10, with Löwdin's projections of the states", "program": "our DFT code", "known_error": "In our tests on 61 crystals, our DFT code and VASP agreed within 0.05 eV on a centre and 1 point on a share nine times in ten, but another choice of orbitals often changes a share by 10 to 60% of itself, and typically moves a centre by 0.1 eV, or by 0.3 for an early metal's d and 0.7 for a metal's p."}, "notes": ["Our DFT code projects the states on free atoms' orbitals, made orthogonal by Löwdin's method, and our own script averages over energy, so counts and shares are approximate.", "A shell's centre is the mean energy of the middle 80% of its filled states, over all its element's atoms, and its marks are the means around their 10% and 90% points. Its count includes its share of the bonds, so a formally empty shell has one too.", "Energies are from the Fermi level, and states are counted down to −12 eV, or −17 for Ba 5p, Sb 5s and Sb 5p. A shell may have gaps between its marks, so its centre is a mean and needn't be a level. Weight in a distant band can pull a mark far out, and the centre too.", "Densities of states are of both spins, and are converged to about 5%, except beside narrow peaks and in dips. Those at the Fermi level are averaged over about 0.1 eV, so beside a steep edge they take in its tail.", "The rest of the states lies in shells that aren't named, such as most elements' outer s, or in no orbital, as between the atoms. Most metals' empty p shells aren't projected on, so their neighbours' counts and shares take in part of that weight.", "The empty d shell of Ba is projected on for the shares, and not for the counts.", "The d shell of Ba is wide enough to take in part of the neighbours' states, so its weight at the Fermi level can be too high.", "These states are calculated without spin–orbit coupling, which would split Ba 5p and Sb 5p."], "structure": {"cell": {"a": 4.74, "c": 11.392}, "sites": [["Ba", "2a", 0, 0, 0], ["Pd", "2c", 0, 0.5, 0.25], ["Ag", "2d", 0, 0.5, 0.75], ["Sb", "4e", 0, 0, 0.3726]], "relaxed_in": "r²SCAN+rVV10", "starting_structure": "a calculated one from the Alexandria database"}, "values": {"filled_shells": {"Ba 5p": {"electrons_per_atom": 6.0, "centre_eV": -13.74, "lower_mark_eV": -13.9, "upper_mark_eV": -13.1}, "Pd 4d": {"electrons_per_atom": 9.5, "centre_eV": -2.83, "lower_mark_eV": -4.0, "upper_mark_eV": -1.3}, "Ag 4d": {"electrons_per_atom": 9.8, "centre_eV": -5.31, "lower_mark_eV": -5.8, "upper_mark_eV": -3.9}, "Sb 5s": {"electrons_per_atom": 1.7, "centre_eV": -9.72, "lower_mark_eV": -11.0, "upper_mark_eV": -4.4}, "Sb 5p": {"electrons_per_atom": 3.9, "centre_eV": -3.14, "lower_mark_eV": -6.1, "upper_mark_eV": -0.7}}, "states_at_the_fermi_level_per_eV_per_atom": 0.28, "mean_states_per_eV_per_atom_in_ranges_from_the_fermi_level": {"−1.5 to 0 eV": 0.53, "−0.3 to 0 eV": 0.32, "0 to 0.3 eV": 0.25, "0 to 1.5 eV": 0.32}, "shares_at_the_fermi_level_percent": {"Sb 5p": 51, "Pd 4d": 19, "Ba 5d": 16, "Ag 4d": 4, "Sb 5s": 3, "the rest": 7}, "states_at_the_fermi_level_per_eV_per_atom_of_its_element": {"Ba 5d": 0.22, "Pd 4d": 0.26, "Ag 4d": 0.058, "Sb 5s": 0.023, "Sb 5p": 0.35}}, "ground_state": {"method": "r²SCAN+rVV10", "program": "our DFT code", "energy_above_hull_meV_per_atom": 64, "magnetic_order": "none"}, "notes_on_the_results": {"notes": ["Within 1.5 eV of the Fermi level the density of states, per eV and atom and averaged over about 0.1 eV, is highest (0.85) at −1.30 eV. It stays above half of that from −2.33 to −0.73 eV, which reaches beyond those 1.5 eV. Within 1.5 eV of the Fermi level it is lowest (0.23) at +0.40 eV.", "The remaining notes are on the crystal's structure and ground state.", "The crystal lies 64 meV per atom above another structure of this formula, one from OQMD in space group P4/nmm."]}, "run_times": {"this_property": ["Our DFT code, r²SCAN+rVV10 single point with density of states, 2 runs (5 atoms, 8×8×8 k-mesh, 15×15×15 k-mesh for the density of states): 31 to 40 s each on 16 vCPUs (Intel Xeon).", "Of these, the runs added for the analysis of the shells (methods run: r²SCAN+rVV10) used 8.3 vCPU-minutes.", "Of these, the runs added for the analysis of the Fermi level (methods run: r²SCAN+rVV10) used 11 vCPU-minutes.", "A calculation may also rest on runs that weren't added for it."]}}